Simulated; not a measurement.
{"formula": "MgScHf2N4", "space_group": "Imma", "property": "optical response and colour of a metal", "method": {"name": "r²SCAN", "program": "dft", "known_error": "In our tests on 21 metals, its reflectance near 633 nm missed the measured one by 4 percentage points in the median, but by 19 to 28 in copper, TiN and AuAl₂, and in an earlier test by 38 in VN."}, "notes": ["The spectrum is that of independent particles, without local fields or spin–orbit coupling. The free electrons' damping isn't calculated, but taken as 0.1 eV. The transitions between bands are smeared by 0.1 eV, and their lifetimes, which would smooth peaks and dips, are left out.", "A reflectance is a flat surface's at normal incidence, and the colour is that of its mirror reflection in daylight. They and ε are means over polarisations. The film is free-standing and has that mean ε, and the sunlight is AM1.5G. The sphere is far smaller than the wavelength, and a value for a range is a mean over photon energy. The dip is the lowest clear local minimum from 390 to 750 nm, and its place is only rough.", "The lowest plasmon is taken as the first energy at which ε₁ rises through zero with an ε₂ under 2, or under 5 if that zero is sharp. The strongest peak of energy loss can lie far higher."], "values": {"unscreened_plasma_energy_of_free_electrons_eV": 4.96, "least_unscreened_plasma_energy_over_polarisations_eV": 4.68, "polarisation_of_plasmon_and_onset": "none, as they are those of the mean ε", "lowest_plasmon_eV": 1.89, "interband_onset_eV": null, "width_of_clear_window_above_plasmon_eV": 1.18, "reflectance_percent": {"450 nm": 16, "550 nm": 6, "633 nm": 6, "650 nm": 17}, "permittivity_at_633_nm": {"ε1": 0.56, "ε2": 0.68}, "dip_in_reflectance": {"wavelength_nm": 600, "reflectance_percent": 2}, "interband_ε2": {"0.5 eV": 1.5, "0.75 eV": 0.43, "1 eV": 0.24, "1.25 eV": 0.49, "1.5 eV": 1.1, "2 eV": 0.32, "3 eV": 0.65, "5 eV": 3.6}, "colour_CIELAB": {"L*": 31, "a*": 8, "b*": -27, "C*": 28}, "sunlight_absorbed_by_an_opaque_piece_percent": 49, "daylight_through_a_10_nm_film_percent": 94, "width_of_hyperbolic_range_eV": 0.0, "absorption_of_a_small_sphere_in_water_um2_per_um3": {"400 to 700 nm": 4.3, "700 to 1350 nm": 35}, "mean_interband_ε2_from_800_to_2500_nm": 0.61}, "structure": {"cell": {"a": 6.344, "b": 6.357, "c": 8.979}, "sites": [["Mg", "4a", 0, 0, 0], ["Sc", "4c", 0.25, 0.25, 0.25], ["Hf", "4b", 0, 0, 0.5], ["Hf", "4d", 0.25, 0.25, 0.75], ["N", "8h", 0, 0.0037, 0.7477], ["N", "8i", 0.2439, 0.25, 0.5026]], "relaxed_in": "r²SCAN", "starting_structure": "a calculated one from the Alexandria database"}, "ground_state": {"method": "r²SCAN", "program": "dft", "energy_above_hull_meV_per_atom": 13, "magnetic_order": "none"}, "notes_on_the_results": {"notes": ["The free electrons' plasma energy is 4.96 eV (5.0 along a, 5.2 along b and 4.7 along c). With the transitions between bands, the lowest plasmon lies at 1.89 eV, where the mean ε₁ rises through zero and ε₂, with the free electrons' part, is 0.77. By axis, the lowest plasmons are: 1.90 eV along a, 1.91 eV along b and 1.87 eV along c.", "Up to 8 eV, the mean ε₂ of the transitions between bands has local peaks of 1.2 at 1.5 eV and 7.0 at 4.0 eV. It is already over 1 at 0.3 eV, the lowest energy that is looked at, so no onset is given. But it falls under 1 higher up. Counting only energies below 5 eV, it stays there longest from 1.64 eV, and that stretch ends at 3.08 eV. It stays under 1 from the plasmon up to 3.08 eV, which is a clear window of 1.18 eV.", "Between 0.5 and 5 eV, a small sphere of it in water absorbs with its most prominent peak at 1.59 eV, where its cross-section for each volume is 160 μm² per μm³ and ε is −3.6 + 0.72i for the polarisation that absorbs most. The sphere's plasmon needs ε₁ near −3.5 and a small ε₂."]}, "run_times": {"this_property": ["r²SCAN single point with independent-particle optics (16 atoms, 7×7×7 k-mesh, 185 bands, k·p interpolation between the k-points): 3.2 min on 4 vCPUs (Intel Xeon)."]}}